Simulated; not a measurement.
{"formula": "BAsO4", "space_group": "I-4", "property": "shifts of the vibrations at Γ with pressure", "method": {"name": "harmonic modes at Γ, from force constants by perturbation theory in r²SCAN, in cells with 2% less and more volume, with the shape and atoms relaxed", "program": "The DFT code, with our own scripts for the modes and their slopes", "known_error": "In our tests on 14 insulators without moments, half of 62 measured slopes, all under 10 cm⁻¹ per GPa, were met within 0.4, and nine in ten within 1.1."}, "notes": ["A Grüneisen parameter is −d ln ν/d ln V, and a slope is that times the frequency over the bulk modulus, both at zero pressure and 0 K.", "Polar modes are taken at their transverse frequencies.", "In our tests, two codes' Grüneisen parameters differed by up to 0.15 for lines above 170 cm⁻¹, and mostly by up to 0.4 for those from 90 to 150, and none under 90 was compared.", "The remaining notes are on the crystal's structure and ground state.", "The gap in r²SCAN is typically 20 to 30% too narrow, by our tests."], "structure": {"cell": {"a": 4.486, "c": 6.813}, "sites": [["B", "2a", 0, 0, 0], ["As", "2c", 0, 0.5, 0.25], ["O", "8g", 0.1579, 0.2246, 0.1175]], "relaxed_in": "r²SCAN", "starting_structure": "a measured one from the Crystallography Open Database"}, "values": {"highest_mode_slope_cm-1_per_GPa": -0.4, "highest_mode_gruneisen_parameter": -0.02, "least_gruneisen_parameter_of_modes_from_50_cm-1": -0.02, "modes": [{"frequency_cm-1": 216, "symmetry": "E", "allowed_in": "Raman and infrared", "gruneisen_parameter": 1.23, "slope_cm-1_per_GPa": 4.8, "kinetic_energy_and_motion": "O 95%; turns BO₄ groups"}, {"frequency_cm-1": 369, "symmetry": "B", "allowed_in": "Raman and infrared", "gruneisen_parameter": 0.18, "slope_cm-1_per_GPa": 1.2, "kinetic_energy_and_motion": "O 66%, As 34%"}, {"frequency_cm-1": 390, "symmetry": "A", "allowed_in": "Raman", "gruneisen_parameter": 0.47, "slope_cm-1_per_GPa": 3.3, "kinetic_energy_and_motion": "O 100%; bends BO₄ groups"}, {"frequency_cm-1": 479, "symmetry": "E", "allowed_in": "Raman and infrared", "gruneisen_parameter": 0.24, "slope_cm-1_per_GPa": 2.1, "kinetic_energy_and_motion": "O 57%, As 32%"}, {"frequency_cm-1": 495, "symmetry": "A", "allowed_in": "Raman", "gruneisen_parameter": 1.31, "slope_cm-1_per_GPa": 11.7, "kinetic_energy_and_motion": "O 100%; turns BO₄ groups"}, {"frequency_cm-1": 579, "symmetry": "B", "allowed_in": "Raman and infrared", "gruneisen_parameter": 0.61, "slope_cm-1_per_GPa": 6.5, "kinetic_energy_and_motion": "O 94%; bends BO₄ groups"}, {"frequency_cm-1": 803, "symmetry": "B", "allowed_in": "Raman and infrared", "gruneisen_parameter": 0.35, "slope_cm-1_per_GPa": 5.1, "kinetic_energy_and_motion": "O 45%, B 39%, As 15%; bends BO₄ groups"}, {"frequency_cm-1": 844, "symmetry": "E", "allowed_in": "Raman and infrared", "gruneisen_parameter": 0.38, "slope_cm-1_per_GPa": 5.9, "kinetic_energy_and_motion": "O 56%, B 31%; bends BO₄ groups"}, {"frequency_cm-1": 902, "symmetry": "B", "allowed_in": "Raman and infrared", "gruneisen_parameter": 0.41, "slope_cm-1_per_GPa": 6.7, "kinetic_energy_and_motion": "O 51%, B 48%; stretches B–O antisymmetrically"}, {"frequency_cm-1": 921, "symmetry": "E", "allowed_in": "Raman and infrared", "gruneisen_parameter": 0.43, "slope_cm-1_per_GPa": 7.2, "kinetic_energy_and_motion": "B 50%, O 49%; stretches B–O antisymmetrically"}, {"frequency_cm-1": 980, "symmetry": "A", "allowed_in": "Raman", "gruneisen_parameter": -0.02, "slope_cm-1_per_GPa": -0.4, "kinetic_energy_and_motion": "O 100%; stretches B–O symmetrically"}], "bulk_modulus_GPa": 55, "percent_change_of_axes_for_1_percent_of_volume": {"a": 0.46, "c": 0.08}}, "measured": ["Measured: bulk modulus 49 GPa (powder, high-pressure X-ray diffraction)."], "ground_state": {"method": "r²SCAN", "program": "dft", "energy_above_hull_meV_per_atom": 0, "magnetic_order": "none"}, "notes_on_the_results": {"notes": ["A separate calculation of its harmonic spectrum, by frozen waves, found no imaginary mode at its own wavevectors.", "The remaining notes are on the crystal's structure and ground state.", "An estimate puts this formula's other structure higher. It rests on a stored DFT result in the DFT code's r²SCAN+rVV10, shifted by a fit to the scale of the DFT code's r²SCAN. Only the shift depends on a structure that a learned potential relaxed."]}, "run_times": {"this_property": ["r²SCAN relaxation in a fixed cell, 5 runs (6 atoms, 576 k-points): from 8 s (1 step) to 18 s (4 steps) on 4 vCPUs (AMD EPYC), summing to 61 s.", "r²SCAN DFPT Γ-point phonons with their ground state, 3 runs (6 atoms, 5×5×5 k-mesh): 14 to 16 s each on 4 vCPUs (AMD EPYC), summing to 44 s.", "Together these used 7.0 vCPU-minutes."]}}